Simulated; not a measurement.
{"formula": "V4ZnSnC2", "space_group": "P-6m2", "property": "orbital make-up of the electronic states", "method": {"name": "r²SCAN, with Löwdin's projections of the states", "program": "our DFT code", "known_error": "In our tests on 61 crystals, our DFT code and VASP agreed within 0.05 eV on a centre and 1 point on a share nine times in ten, but another choice of orbitals often changes a share by 10 to 60% of itself, and typically moves a centre by 0.1 eV, or by 0.3 for an early metal's d and 0.7 for a metal's p."}, "notes": ["Our DFT code projects the states on free atoms' orbitals, made orthogonal by Löwdin's method, and our own script averages over energy, so counts and shares are approximate.", "A shell's centre is the mean energy of the middle 80% of its filled states, over all its element's atoms, and its marks are the means around their 10% and 90% points. Its count includes its share of the bonds, so a formally empty shell has one too.", "In our tests against measurement (in arXiv:1505.05245 and arXiv:2007.11150), r²SCAN put the d states of Zn and Cd 1.6 to 3.2 eV too high.", "Energies are from the Fermi level, and states are counted down to −17 eV. A shell may have gaps between its marks, so its centre is a mean and needn't be a level. Weight in a distant band can pull a mark far out, and the centre too.", "Densities of states are of both spins, and are converged to about 5%, except beside narrow peaks and in dips. Those at the Fermi level are averaged over about 0.1 eV, so beside a steep edge they take in its tail.", "The rest of the states lies in shells that aren't named, such as most elements' outer s, or in no orbital, as between the atoms. Most metals' empty p shells aren't projected on, so their neighbours' counts and shares take in part of that weight.", "These states are calculated without spin–orbit coupling, which would split Sn 5p.", "The remaining notes are on the crystal's structure and ground state.", "r²SCAN puts grey tin, the reference for Sn, about 0.1 eV per atom too far below white tin, the metal (against the real difference in Mehl et al., arXiv:2010.07168). So a metal's formation energy can be about 0.1 eV too high for each Sn atom, as our fit to measured intermetallics also finds, with a wide scatter. That changes its energy above the hull only where elemental Sn is a competing phase."], "caution": "The crystal's structure or ground state is in some doubt; see the notes after the results.", "structure": {"cell": {"a": 2.998, "c": 13.032}, "sites": [["V", "2g", 0, 0, 0.3255], ["V", "2h", "1/3", "2/3", 0.1633], ["Zn", "1a", 0, 0, 0], ["Sn", "1d", "1/3", "2/3", 0.5], ["C", "2i", "2/3", "1/3", 0.2425]], "relaxed_in": "r²SCAN", "starting_structure": "a calculated one from the Open Quantum Materials Database"}, "values": {"filled_shells": {"V 3d": {"electrons_per_atom": 3.9, "centre_eV": -2.44, "lower_mark_eV": -6.3, "upper_mark_eV": -0.4}, "Zn 3d": {"electrons_per_atom": 10.0, "centre_eV": -6.93, "lower_mark_eV": -7.2, "upper_mark_eV": -6.6}, "Sn 5s": {"electrons_per_atom": 1.4, "centre_eV": -8.2, "lower_mark_eV": -11.8, "upper_mark_eV": -3.4}, "Sn 5p": {"electrons_per_atom": 2.8, "centre_eV": null, "lower_mark_eV": null, "upper_mark_eV": -1.8}, "C 2p": {"electrons_per_atom": 3.3, "centre_eV": -4.5, "lower_mark_eV": -6.0, "upper_mark_eV": -3.4}}, "states_at_the_fermi_level_per_eV_per_atom": 0.41, "mean_states_per_eV_per_atom_in_ranges_from_the_fermi_level": {"−1.5 to 0 eV": 0.63, "−0.3 to 0 eV": 0.57, "0 to 0.3 eV": 0.48, "0 to 1.5 eV": 0.84}, "shares_at_the_fermi_level_percent": {"V 3d": 85, "Sn 5p": 5, "C 2p": 3, "Sn 5s": 1, "the rest": 6}, "states_at_the_fermi_level_per_eV_per_atom_of_its_element": {"V 3d": 0.7, "Zn 3d": 0.014, "Sn 5s": 0.022, "Sn 5p": 0.17, "C 2p": 0.047}}, "ground_state": {"method": "r²SCAN", "program": "our DFT code", "energy_above_hull_meV_per_atom": 51, "magnetic_order": "antiferromagnetic"}, "notes_on_the_results": {"notes": ["Part of Sn 5p lies far down, among the s bands, which pull its lower mark down to −9.6 eV, and can pull its centre too, which comes out at −4.42 eV, so neither is given as a value.", "Within 1.5 eV of the Fermi level the density of states, per eV and atom and averaged over about 0.1 eV, is highest (1.43) at the upper end of that range. Within 1.5 eV of the Fermi level it is lowest (0.39) at −0.70 eV.", "The remaining notes are on the crystal's structure and ground state.", "DFT often gives a metal weak moments that the real one lacks, so this one's may not be real."]}, "run_times": {"this_property": ["Our DFT code, r²SCAN single point with density of states (16 atoms, 12×12×12 k-mesh, 22×22×22 k-mesh for the density of states, spin-polarised): 7.7 min on 16 vCPUs (AMD EPYC)."]}}